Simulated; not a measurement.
{"series": "Capture at the levels of B_Ga–v_Ga in wurtzite GaN", "what_changes": "the charge", "about": "These values are gathered from the members' own records, and the series may have further members that aren't given here. A pair of members is compared in the methods that have both. The methods disagree on it if two put it in opposite orders, each by more than any stated margin, and it's otherwise too close to tell if one is within that margin. Signs are counted likewise. A percentage is null where the mean size is within the margin. Agreement between methods doesn't show that they're right.", "quantities": [{"quantity": "the level above the valence band, in eV", "methods_and_checks": ["DFT, in supercells of 120 to 224 sites, with the screened hybrid HSE06, r²SCAN with 1/ε∞ of exact exchange (DD-r²SCAN), the middle-range hybrid HISS and plain r²SCAN. Each has its own band edges and its own curves, along the line between the two charges' minima. A small v is a vacancy. HSE06's levels passed their lab check, missing 55 measured ones, mostly in Si, Ge and GaN, by 0.13 eV on average (10% of the gap), while HISS's and r²SCAN's failed it. HSE06's differences within a host missed by 0.14 eV, nearly their own mean size, its only three in oxides were about 0.4 eV too shallow, and no gate oxide or silicon nitride was checked."], "members": [{"member": "(+1/0)", "note": "Its own record has further notes. The search for starts, in HSE06 or r²SCAN, met a state well under its own lowest B_Ga–v_Ga(+1), at this charge or another, in which the host had rearranged further or another defect had formed. That state wasn't taken as a start.", "HSE06": 0.76, "DD-r²SCAN": 1.08, "HISS": 1.29, "r²SCAN": 0.11}, {"member": "(0/-1)", "note": "Its own record has further notes.", "HSE06": 1.45, "DD-r²SCAN": 1.74, "HISS": 1.88}, {"member": "(-1/-2)", "HSE06": 1.84, "DD-r²SCAN": 2.14, "HISS": 2.28}, {"member": "(-2/-3)", "note": "Its own record has further notes.", "HSE06": 2.29, "DD-r²SCAN": 2.58, "HISS": 2.74, "r²SCAN": 1.78}]}, {"quantity": "the mean of the two charges' relaxation energies, in eV", "methods_and_checks": ["DFT, in supercells of 120 to 224 sites, with the screened hybrid HSE06, r²SCAN with 1/ε∞ of exact exchange (DD-r²SCAN), the middle-range hybrid HISS and plain r²SCAN. Each has its own band edges and its own curves, along the line between the two charges' minima. A small v is a vacancy. These missed their lab check: 20 in HSE06, mostly in GaN, were too large by 0.17 eV on average (53% of their mean), as an offset and not a factor, though changes within a host were good to 28%."], "members": [{"member": "(+1/0)", "note": "Its own record has further notes. In HSE06, DD-r²SCAN and HISS B_Ga–v_Ga(0) changes its electronic state on the way to the conduction band, probably as its remaining hole hops to the carrier's atom.", "HISS": 0.67}, {"member": "(0/-1)", "note": "Its own record has further notes.", "HSE06": 0.49, "DD-r²SCAN": 0.56, "HISS": 0.71, "r²SCAN": 0.36}, {"member": "(-1/-2)", "HSE06": 0.58, "DD-r²SCAN": 0.62, "HISS": 0.72}, {"member": "(-2/-3)", "note": "Its own record has further notes.", "HSE06": 0.68, "DD-r²SCAN": 0.74, "HISS": 0.82, "r²SCAN": 0.49}]}, {"quantity": "the classical barrier to capturing an electron, in eV, where the level is in the gap and the curves give one under 2.5", "methods_and_checks": ["DFT, in supercells of 120 to 224 sites, with the screened hybrid HSE06, r²SCAN with 1/ε∞ of exact exchange (DD-r²SCAN), the middle-range hybrid HISS and plain r²SCAN. Each has its own band edges and its own curves, along the line between the two charges' minima. A small v is a vacancy. These missed their lab check: half of 16 in HSE06 were 0.12 to 2.3 eV where the measured activation energy is under 0.09, so a high one doesn't show that the real capture is slow."], "members": [{"member": "(+1/0)", "note": "Its own record has further notes. HSE06's is 1.4 to over 2.5, by whether the extension is straight or follows the carrier's eigenvalue, whose 1.4 is usually the nearer. In HSE06 B_Ga–v_Ga(0) changes its electronic state on the way to the conduction band, probably as its remaining hole hops to the carrier's atom."}, {"member": "(0/-1)", "note": "Its own record has further notes. HSE06's is not found, as the level stops moving. DD-r²SCAN's, HISS's and r²SCAN's rest on an extended curve. In HSE06 the carrier moves to other atoms on the way to the conduction band, and the curves follow it."}, {"member": "(-1/-2)", "note": "HSE06's, DD-r²SCAN's and HISS's rest on an extended curve. In r²SCAN the carrier moves to other atoms on the way to the conduction band, and the curves follow it."}, {"member": "(-2/-3)", "note": "Its own record has further notes.", "HSE06": 0.01, "DD-r²SCAN": 0.04, "HISS": 0.07, "r²SCAN": 0.0}]}, {"quantity": "the classical barrier to capturing a hole, in eV, where the level is in the gap and the curves give one under 2.5", "methods_and_checks": ["DFT, in supercells of 120 to 224 sites, with the screened hybrid HSE06, r²SCAN with 1/ε∞ of exact exchange (DD-r²SCAN), the middle-range hybrid HISS and plain r²SCAN. Each has its own band edges and its own curves, along the line between the two charges' minima. A small v is a vacancy. These missed their lab check: half of 16 in HSE06 were 0.12 to 2.3 eV where the measured activation energy is under 0.09, so a high one doesn't show that the real capture is slow."], "members": [{"member": "(+1/0)", "note": "Its own record has further notes. HSE06's rests on an extended curve.", "HSE06": 0.02, "DD-r²SCAN": 0.09, "r²SCAN": 0.03}, {"member": "(0/-1)", "note": "Its own record has further notes. HSE06's and HISS's rest on an extended curve."}, {"member": "(-1/-2)", "note": "HSE06's, DD-r²SCAN's, HISS's and r²SCAN's rest on an extended curve."}, {"member": "(-2/-3)", "note": "Its own record has further notes. HSE06's, DD-r²SCAN's and HISS's rest on an extended curve."}]}]}